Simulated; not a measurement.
{"formula": "Sr2MgIr4Ge3", "space_group": "P-4m2", "property": "orbital make-up of the electronic states", "method": {"name": "r²SCAN, with Löwdin's projections of the states", "program": "our DFT code", "known_error": "In our tests on 61 crystals, our DFT code and VASP agreed within 0.05 eV on a centre and 1 point on a share nine times in ten, but another choice of orbitals often changes a share by 10 to 60% of itself, and typically moves a centre by 0.1 eV, or by 0.3 for an early metal's d and 0.7 for a metal's p."}, "notes": ["Our DFT code projects the states on free atoms' orbitals, made orthogonal by Löwdin's method, and our own script averages over energy, so counts and shares are approximate.", "A shell's centre is the mean energy of the middle 80% of its filled states, over all its element's atoms, and its marks are the means around their 10% and 90% points. Its count includes its share of the bonds, so a formally empty shell has one too.", "Energies are from the Fermi level, and states are counted down to −12 eV, or −17 for Ge 4s and Ge 4p. A shell may have gaps between its marks, so its centre is a mean and needn't be a level. Weight in a distant band can pull a mark far out, and the centre too.", "Densities of states are of both spins, and are converged to about 5%, except beside narrow peaks and in dips. Those at the Fermi level are averaged over about 0.1 eV, so beside a steep edge they take in its tail.", "The rest of the states lies in shells that aren't named, such as most elements' outer s, or in no orbital, as between the atoms. Most metals' empty p shells aren't projected on, so their neighbours' counts and shares take in part of that weight.", "The empty d shell of Sr is projected on for the shares, and not for the counts.", "The d shell of Sr is wide enough to take in part of the neighbours' states, so its weight at the Fermi level can be too high.", "These states are calculated without spin–orbit coupling, which would split Ir 5d."], "values": {"filled_shells": {"Ir 5d": {"electrons_per_atom": 8.3, "centre_eV": -2.7, "lower_mark_eV": -4.8, "upper_mark_eV": -1.3}, "Ge 4s": {"electrons_per_atom": 1.5, "centre_eV": -9.43, "lower_mark_eV": -10.5, "upper_mark_eV": -4.3}, "Ge 4p": {"electrons_per_atom": 3.0, "centre_eV": -3.95, "lower_mark_eV": -5.8, "upper_mark_eV": -1.1}}, "states_at_the_fermi_level_per_eV_per_atom": 0.35, "mean_states_per_eV_per_atom_in_ranges_from_the_fermi_level": {"−1.5 to 0 eV": 0.44, "−0.3 to 0 eV": 0.33, "0 to 0.3 eV": 0.37, "0 to 1.5 eV": 0.45}, "shares_at_the_fermi_level_percent": {"Ir 5d": 41, "Ge 4p": 23, "Sr 4d": 17, "Ge 4s": 5, "the rest": 15}, "states_at_the_fermi_level_per_eV_per_atom_of_its_element": {"Sr 4d": 0.29, "Ir 5d": 0.36, "Ge 4s": 0.055, "Ge 4p": 0.26}}, "structure": {"cell": {"a": 4.229, "c": 10.598}, "sites": [["Sr", "2g", 0, 0.5, 0.253], ["Mg", "1a", 0, 0, 0], ["Ir", "1c", 0.5, 0.5, 0.5], ["Ir", "1d", 0, 0, 0.5], ["Ir", "2g", 0, 0.5, 0.8609], ["Ge", "1b", 0.5, 0.5, 0], ["Ge", "2g", 0, 0.5, 0.6233]], "relaxed_in": "r²SCAN", "starting_structure": "a calculated one from the Alexandria database"}, "ground_state": {"method": "r²SCAN", "program": "our DFT code", "energy_above_hull_meV_per_atom": 11, "magnetic_order": "none"}, "notes_on_the_results": {"notes": ["Within 1.5 eV of the Fermi level the density of states, per eV and atom and averaged over about 0.1 eV, is highest (0.78) at −1.30 eV. Within 1.5 eV of the Fermi level it is lowest (0.32) at −0.60 eV."]}, "run_times": {"this_property": ["Our DFT code, r²SCAN single point with density of states, 2 runs (10 atoms, 324 k-points, 1,792-point k-mesh for the density of states): 37 s each on 16 vCPUs (AMD EPYC).", "Of these, the runs added for the analysis of the shells (methods run: r²SCAN) used 9.9 vCPU-minutes.", "Of these, the runs added for the analysis of the Fermi level (methods run: r²SCAN) used 9.9 vCPU-minutes.", "A calculation may also rest on runs that weren't added for it."]}}